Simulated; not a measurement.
{"formula": "CaSnSiS4", "space_group": "P2_1/m", "property": "refractive index and optical absorption", "method": {"name": "r²SCAN+rVV10 by independent particles, moved to HSE06's gap, without excitons, local fields, phonons or spin–orbit coupling", "program": "dft", "known_error": "In our tests on 54 crystals with direct gaps over 1.2 eV, it missed the refractive index measured below the gap by 3% on average, while Abbe numbers were about a quarter too high, and absorption near the edge was often only half the measured."}, "notes": ["Local fields would lower the index and the absorption most for light polarised perpendicular to its layers. In our tests on four layered semiconductors, that index less the one within the layers was 0.2 to 0.6 too high, so a large birefringence may be half the real one, and a small one many times too small or of the wrong sign.", "The onsets share the error of HSE06's gap. In our tests on 150 semiconductors to which it gave 1 to 4 eV, HSE06 missed the measured gap by 0.3 eV on average, and was up to about 1 eV too narrow in ionic ones.", "The remaining notes are on the crystal's structure and ground state.", "The gap in r²SCAN+rVV10 is typically 20 to 30% too narrow, by our tests."], "values": {"refractive_index_at_long_wavelengths": 2.55, "electronic_permittivity": 6.5, "refractive_index_at_589_nm": 2.73, "refractive_index_at_589_nm_by_polarisation": {"at 18° from a": 2.6, "along b": 2.76, "at 36° from c": 2.82}, "birefringence_at_long_wavelengths": 0.149, "birefringence_at_589_nm": 0.22, "abbe_number": null, "onset_of_direct_absorption_at_1_per_μm_eV": 3.18, "onset_above_band_gap_eV": 0.61, "onset_of_direct_absorption_at_10_per_μm_eV": 3.52, "direct_absorption_at_589_nm_per_μm": 0, "efficiency_of_an_ideal_solar_cell_0.5_μm_thick_by_direct_absorption_percent": 3.0}, "structure": {"cell": {"a": 6.584, "b": 6.489, "c": 7.875, "beta": 107.93}, "sites": [["Ca", "2e", 0.2401, 0.25, 0.068], ["Sn", "2e", 0.2404, 0.25, 0.5967], ["Si", "2e", 0.7642, 0.25, 0.1938], ["S", "2e", 0.5883, 0.25, 0.3727], ["S", "2e", 0.589, 0.25, 0.9178], ["S", "4f", 0.0176, 0.0027, 0.7567]], "relaxed_in": "r²SCAN+rVV10", "starting_structure": "a calculated one from the Alexandria database"}, "ground_state": {"method": "r²SCAN+rVV10", "program": "dft", "energy_above_hull_meV_per_atom": 55, "magnetic_order": "none"}, "notes_on_the_results": {"notes": ["Every transition is moved up by 0.52 eV, which makes the least direct gap 2.72 eV, as in HSE06. The band gap in HSE06 is 2.57 eV, and without phonons nothing is absorbed between the two.", "The transition across r²SCAN+rVV10's least direct gap, at Γ, is forbidden or nearly so: its Kane energy 2|p|²/m is under 0.01 eV. The first transition at that point whose mean Kane energy is 1 eV or more lies 1.11 eV higher.", "Direct absorption that is under 1 per μm, but can still matter in a thick piece, begins at the least direct gap of 2.72 eV.", "Some polarisation reaches 1 per μm at 3.09 eV, and at 3.51 eV all of them do, a spread of 0.42 eV. The first polarisation lies along b and the last at 34° from a, 90° apart.", "Up to 10 eV, the mean ε₂, smoothed, has peaks of 9.2 at 5.0 eV and 9.4 at 6.0 eV.", "The mean index rises by 0.1621 from 656 to 486 nm, for an Abbe number of 10.7, which doesn't count, since the crystal absorbs at or near those wavelengths.", "Sunlight (AM1.5G) offers 5.4 mA/cm² above the band gap of 2.57 eV, of which a film 500 nm thick on a mirror, with no reflection at its front, absorbs 1.5 by direct transitions. With only the radiative loss of a perfect absorber with that gap, a film's efficiency would be 3.0%."]}, "run_times": {"this_property": ["HSE06 single point with band energies (14 atoms, 30 k-points, bands at 5 k-points): 24 s on 16 vCPUs (AMD EPYC).", "r²SCAN+rVV10 single point with independent-particle optics, 2 runs (14 atoms, 60 k-points): 33 s (1 k-point for the optics, 34 empty bands) and 6.8 min (70 empty bands) on 4 vCPUs (AMD EPYC).", "Together these used 36 vCPU-minutes."]}}